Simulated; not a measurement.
{"formula": "C15H23AlSi", "space_group": "P-1", "property": "band gap", "method": {"name": "HSE06, without phonons or spin–orbit coupling, but for the values that name the coupling", "program": "dft", "known_error": ""}, "notes": ["HSE06's band edges were sought on its k-mesh, at points where the ground state's bands lie at or near their edges, and where its own levels pointed to a narrower gap. So a place that symmetry doesn't fix is usually taken from those bands, and is only rough.", "Coordinates of k are in the reciprocal axes of the conventional cell."], "values": {"band_gap_eV": 3.45, "gap_type": "indirect", "valence_top_at": "near k = (0.13, 0.1, 0.35)", "conduction_bottom_at": "zone-boundary point k = (0.5, 0, −0.5)", "least_direct_gap_eV": 3.5, "least_direct_gap_at": "near k = (0.29, 0.16, 0.31)", "band_gap_with_spin_orbit_eV": 3.45}, "structure": {"cell": {"a": 9.07, "b": 9.282, "c": 10.426, "alpha": 94.96, "beta": 101.47, "gamma": 118.96}, "sites": [["Al", "2i", 0.119, 0.0616, 0.1159], ["Si", "2i", 0.1273, 0.3795, 0.3378], ["C", "2i", 0.0562, 0.5776, 0.709], ["C", "2i", 0.0873, 0.2404, 0.4622], ["C", "2i", 0.1461, 0.2808, 0.1832], ["C", "2i", 0.1491, 0.1294, 0.9301], ["C", "2i", 0.1856, 0.3707, 0.0865], ["C", "2i", 0.2103, 0.3053, 0.9643], ["C", "2i", 0.2109, 0.0793, 0.8318], ["C", "2i", 0.2729, 0.9626, 0.3348], ["C", "2i", 0.2493, 0.8255, 0.1088], ["C", "2i", 0.2837, 0.9874, 0.1928], ["C", "2i", 0.3093, 0.4161, 0.8916], ["C", "2i", 0.3148, 0.1915, 0.7629], ["C", "2i", 0.3338, 0.5877, 0.4176], ["C", "2i", 0.36, 0.3592, 0.7907], ["C", "2i", 0.4689, 0.1288, 0.2003], ["H", "2i", 0.022, 0.4788, 0.7669], ["H", "2i", 0.0369, 0.8794, 0.5737], ["H", "2i", 0.0836, 0.5352, 0.6203], ["H", "2i", 0.0867, 0.3025, 0.5558], ["H", "2i", 0.1427, 0.863, 0.3358], ["H", "2i", 0.1217, 0.7172, 0.1041], ["H", "2i", 0.1777, 0.6887, 0.7701], ["H", "2i", 0.191, 0.2107, 0.4871], ["H", "2i", 0.1739, 0.9481, 0.8067], ["H", "2i", 0.2111, 0.4998, 0.096], ["H", "2i", 0.3046, 0.0782, 0.4003], ["H", "2i", 0.2536, 0.8362, 0.0057], ["H", "2i", 0.3181, 0.6548, 0.5005], ["H", "2i", 0.3676, 0.9271, 0.3806], ["H", "2i", 0.352, 0.5487, 0.9179], ["H", "2i", 0.3504, 0.7965, 0.1522], ["H", "2i", 0.3576, 0.1473, 0.6863], ["H", "2i", 0.3652, 0.6678, 0.3445], ["H", "2i", 0.4387, 0.4468, 0.736], ["H", "2i", 0.4466, 0.5742, 0.4568], ["H", "2i", 0.4342, 0.9019, 0.7494], ["H", "2i", 0.5022, 0.2502, 0.2576], ["H", "2i", 0.4867, 0.1454, 0.1007]], "relaxed_in": "r²SCAN+rVV10", "starting_structure": "a measured one from the Crystallography Open Database"}, "ground_state": {"method": "r²SCAN+rVV10", "program": "dft", "energy_above_hull_meV_per_atom": 120, "band_gap_eV": 2.63, "magnetic_order": "none"}, "notes_on_the_results": {"notes": ["Spin–orbit coupling doesn't change the gap in r²SCAN on this structure, and so is taken not to change HSE06's.", "The remaining notes are on the crystal's structure and ground state.", "Its volume ends 6% smaller than in the measured structure from which it began. The calculation leaves out thermal and zero-point expansion."]}, "run_times": {"this_property": ["HSE06 single point with band energies (80 atoms, 12 k-points, bands at 8 k-points): 70 s on 32 vCPUs (Intel Xeon).", "r²SCAN single point, 2 runs (80 atoms): 11 s (18 k-points) and 42 s (60 k-points) on 16 vCPUs (Intel Xeon).", "r²SCAN single point with band energies, 3 runs (80 atoms, 18 k-points): from 11 s (bands at 30 k-points) to 21 s (bands at 66 k-points) on 16 vCPUs (AMD EPYC), summing to 49 s.", "r²SCAN+SOC single point with band energies (80 atoms, 18 k-points, with a search for the band edges over many further k-points): 79 s on 16 vCPUs (Intel Xeon).", "Together these used 86 vCPU-minutes.", "Of these, the runs added for a study of the band edges with spin–orbit coupling (methods run: r²SCAN, r²SCAN+SOC) used 48 vCPU-minutes.", "A calculation may also rest on runs that weren't added for it."]}}